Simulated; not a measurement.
{"formula": "GaTiSe3", "space_group": "Pnma", "property": "orbital make-up of the electronic states", "method": {"name": "r²SCAN+rVV10, with Löwdin's projections of the states", "program": "our DFT code", "known_error": "In our tests on 61 crystals, our DFT code and VASP agreed within 0.05 eV on a centre and 1 point on a share nine times in ten, but another choice of orbitals often changes a share by 10 to 60% of itself, and typically moves a centre by 0.1 eV, or by 0.3 for an early metal's d and 0.7 for a metal's p."}, "notes": ["Our DFT code projects the states on free atoms' orbitals, made orthogonal by Löwdin's method, and our own script averages over energy, so counts and shares are approximate.", "A shell's centre is the mean energy of the middle 80% of its filled states, over all its element's atoms, and its marks are the means around their 10% and 90% points. Its count includes its share of the bonds, so a formally empty shell has one too.", "Energies are from the valence-band top, and states are counted down to −17 eV. A shell may have gaps between its marks, so its centre is a mean and needn't be a level. Weight in a distant band can pull a mark far out, and the centre too.", "The shares of the highest filled and the lowest empty state are means over any states that are degenerate with them. Those within 0.3 eV can differ, since a flatter band nearby can outweigh that state.", "The rest of the states lies in shells that aren't named, such as most elements' outer s, or in no orbital, as between the atoms. Most metals' empty p shells aren't projected on, so their neighbours' counts and shares take in part of that weight.", "These states are calculated without spin–orbit coupling, which would split Se 4p.", "The remaining notes are on the crystal's structure and ground state.", "r²SCAN+rVV10 can choose the wrong magnetic order, or give one to a crystal that really has none."], "caution": "The crystal's structure or ground state is in some doubt; see the notes after the results.", "values": {"filled_shells": {"Ga 4s": {"electrons_per_atom": 1.0, "centre_eV": -8.17, "lower_mark_eV": -14.3, "upper_mark_eV": -4.3}, "Ga 4p": {"electrons_per_atom": 1.7, "centre_eV": null, "lower_mark_eV": null, "upper_mark_eV": -2.6}, "Ti 3d": {"electrons_per_atom": 2.7, "centre_eV": -2.45, "lower_mark_eV": -6.6, "upper_mark_eV": -0.2}, "Se 4p": {"electrons_per_atom": 4.5, "centre_eV": -3.38, "lower_mark_eV": -5.9, "upper_mark_eV": -1.8}}, "shares_within_0.3_eV_of_the_valence_band_top_percent": {"Ti 3d": 79, "Se 4p": 13, "Ga 4s": 3, "Ga 4p": 2, "the rest": 3}, "shares_within_0.3_eV_of_the_conduction_band_bottom_percent": {"Ti 3d": 79, "Se 4p": 16, "Ga 4s": 1, "Ga 4p": 1, "the rest": 3}, "shares_of_the_highest_filled_state_percent": {"Ti 3d": 85, "Se 4p": 10, "Ga 4p": 1, "Ga 4s": 1, "the rest": 3}, "shares_of_the_lowest_empty_state_percent": {"Ti 3d": 77, "Se 4p": 18, "Ga 4s": 2, "Ga 4p": 1, "the rest": 3}}, "structure": {"cell": {"a": 10.404, "b": 3.723, "c": 12.531}, "sites": [["Ga", "4c", 0.2081, 0.25, 0.2106], ["Ti", "4c", 0.4213, 0.25, 0.9025], ["Se", "4c", 0.2551, 0.25, 0.3961], ["Se", "4c", 0.4055, 0.25, 0.1043], ["Se", "4c", 0.4303, 0.25, 0.6798]], "relaxed_in": "r²SCAN+rVV10", "starting_structure": "a calculated one from the Open Quantum Materials Database"}, "ground_state": {"method": "r²SCAN+rVV10", "program": "our DFT code", "energy_above_hull_meV_per_atom": 58, "magnetic_order": "antiferromagnetic"}, "notes_on_the_results": {"notes": ["Part of Ga 4p lies far down, among the s bands, which pull its lower mark down to −13.8 eV, and can pull its centre too, which comes out at −6.79 eV, so neither is given as a value.", "The remaining notes are on the crystal's structure and ground state.", "Calculated moments can open a gap as narrow as this crystal's in one that is really a metal, as r²SCAN's do in TaSe₂, though a real gap may also be wider."]}, "run_times": {"this_property": ["Our DFT code, r²SCAN+rVV10 single point with density of states (20 atoms, 72 k-points, 450-point k-mesh for the density of states, spin-polarised): 3.1 min on 16 vCPUs (AMD EPYC)."]}}